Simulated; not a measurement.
{"material": "amorphous SiO₂/largely crystalline HfO₂ with an oxide layer of 75% Dy and 25% Ce", "family": "dipole layers between amorphous silica and largely crystalline hafnia", "design": {"dopant": "Ce", "codopant": "Dy", "share": 75}, "added_cations_1e14_per_cm2": {"Ce": 1.81, "Dy": 5.44}, "method": "Learned potentials made this structure. NEP89 quenched the two films, and PET-MAD relaxed them, and then, with every mass set to 25 u, melted the middle of the stack at 5000 K, held it at 3200 K for 4.5 ps, cooled it to 1400 K in 9 ps and then to 100 K, and relaxed it. r²SCAN in our DFT code at 500 eV (PAW, Γ point, dipole correction) then relaxed it for up to 12 steps, towards 0.12 eV/Å. Atoms tagged 0 stayed where the potentials put them, and those tagged 2 moved as one body. The undoped stacks' and crystalline oxides' values were calculated beforehand in our DFT code, with the same PAW files. A threshold shift is the vacuum step of a blank, which is the same stack with a layer of HfO₂, less this stack's. The learned potential is poor for open 4f shells, so it melted Y in place of Dy, and only the DFT relaxation tells the two apart. There Dy is trivalent, with its 4f electrons held in the core, so their levels are left out of the gap.", "check_against_measurements": "This method missed its check: for six elements, differences between mean shifts were 0.32 V off, where 0.25 was allowed and predicting no change gives 0.44. That supports a large change's direction, and not its size. The other quantities are unchecked. No measured shift was compared for Ce. Measured with Dy alone, in other stacks: about −0.25 V from a 1 nm cap, of which an unknown share reached the interface (Van Elshocht et al., Journal of Vacuum Science and Technology B 27, 209, 2009).", "limits": "There is no silicon channel, gate metal or fixed charge, and the layer was put at the interface by hand. The potentials have no explicit long-range electrostatics. PET-MAD's energies favour large dipoles more than r²SCAN's do, so it probably exaggerates differences between layers. The slab's free faces can set its gap. The melt's height is fixed by an assumed volume for each oxide, which the added thickness mostly repeats.", "note": "This is one small glass. Its step scatters from glass to glass by 0.6 to 1.2 V, depending on the layer, so only the mean of many is a prediction. A state's shares are as our DFT code divides it among the atoms, and another division would give other shares.", "caution": "Some of these results are doubtful; see the notes after them.", "zero_of_the_shifts": "The blank only adds HfO₂ to HfO₂, which should shift nothing, yet its vacuum step lies 0.26 ± 0.05 V from that of the stack with no layer, for an unknown cause. So the zero of these shifts is unsure by about that much, and those from the blank were mostly more negative than the measured ones.", "threshold_shift_of_all_cells_V": {"mean": -0.515, "standard_error": 0.065, "cells": 123, "mean_from_the_stack_with_no_layer": -0.246}, "r2SCAN": {"vacuum_step_hafnia_less_silica_eV": -0.985, "slab_gap_eV": 1.927, "highest_filled_state_shares": {"Si": 0.0, "O": 0.94, "Hf": 0.04, "Dy": 0.01, "Ce": 0.0}, "lowest_empty_state_shares": {"Si": 0.0, "O": 0.03, "Hf": 0.0, "Dy": 0.0, "Ce": 0.96}, "threshold_shift_V": -0.632, "largest_force_left_eV_per_angstrom": 0.394, "dopants": {"Ce": {"effective_coordination_number": 4.18, "oxygen_bond_angstrom": 2.147, "share_of_its_oxygens_on_Si": 0.22, "share_of_its_oxygens_on_Hf": 0.44}, "Dy": {"effective_coordination_number": 5.89, "oxygen_bond_angstrom": 2.28, "share_of_its_oxygens_on_Si": 0.25, "share_of_its_oxygens_on_Hf": 0.67}}, "Si_O_Si_bridges": 44, "oxygens_on_one_Si": 8, "O_O_bonds": 0}, "structure_from_the_learned_potentials": {"cell_angstrom": [10.5, 10.5, 29.0], "elements": "Si O Si O O O O O O Si O O O O Si Si O Si O Si O O O O Si O Si Si O O Si O O Si Si Si O O O Si O Si O O O Si Si Si Si O O O O O O O O O O O Si Si O O Si O O Si O O O O Hf O O O O O O O O O O O Hf Hf Hf O Hf O O O O O Hf Hf O O Hf O Hf O O O Hf O O O O Hf Hf O O Hf O O O O Hf Hf O O Hf Hf O O Hf O O Hf O O O Hf Hf O O O Hf O Hf O Hf O O O O Dy O Dy O Ce O O Dy Ce O Dy O O O O Dy O Dy", "tags": "111010101100101011100001100001100000100110101101111001101110001000011100111121222112111212221112212122221211222122212111211211122111122112212222111111111111111111111", "positions_angstrom": [[5.823, 8.181, 11.632], [2.446, 9.828, 12.444], [2.844, 8.589, 11.51], [9.895, 1.526, 6.054], [5.65, 4.34, 12.028], [2.95, 8.216, 5.332], [4.251, 8.071, 12.196], [3.954, 6.67, 8.756], [3.992, 2.777, 15.171], [2.619, 1.975, 14.966], [7.539, 0.433, 5.285], [5.524, 9.154, 5.256], [1.674, 7.471, 11.567], [8.316, 4.594, 7.697], [8.431, 1.471, 10.421], [4.426, 3.384, 8.579], [3.058, 3.86, 12.049], [7.29, 4.168, 8.892], [1.647, 2.222, 10.627], [0.412, 2.685, 6.597], [1.203, 8.597, 7.243], [1.874, 0.763, 8.221], [1.94, 2.366, 6.18], [7.202, 5.34, 10.01], [9.761, 5.082, 12.435], [10.326, 4.081, 6.032], [7.068, 9.426, 5.727], [8.041, 10.284, 8.326], [0.317, 2.795, 8.225], [5.644, 8.308, 9.983], [1.696, 2.982, 12.086], [9.375, 7.399, 7.277], [2.1, 6.208, 6.826], [9.219, 7.242, 5.66], [4.06, 9.236, 5.986], [2.875, 1.327, 7.031], [0.322, 3.829, 12.392], [3.12, 4.274, 8.251], [8.546, 5.795, 5.334], [6.901, 5.272, 11.596], [6.611, 6.818, 12.037], [1.636, 7.568, 6.053], [9.454, 9.017, 13.594], [5.764, 4.244, 8.226], [7.79, 2.852, 9.752], [4.536, 3.192, 11.706], [8.265, 1.59, 6.162], [4.317, 8.234, 9.015], [0.683, 6.882, 10.422], [4.548, 2.925, 10.107], [7.697, 0.063, 9.868], [0.289, 7.352, 5.127], [3.415, 0.221, 5.987], [10.053, 6.043, 11.172], [3.145, 8.917, 9.941], [9.588, 9.929, 7.991], [7.757, 6.039, 20.212], [6.368, 9.45, 12.467], [8.318, 1.475, 11.999], [7.849, 1.303, 7.741], [10.303, 8.498, 8.04], [2.657, 5.803, 8.3], [1.483, 5.936, 9.396], [7.112, 9.356, 7.359], [8.732, 4.411, 6.153], [4.313, 8.902, 7.537], [8.168, 8.371, 5.125], [0.868, 1.682, 9.275], [9.991, 1.165, 9.96], [0.0, 8.084, 9.587], [4.19, 2.051, 7.677], [7.878, 3.098, 5.661], [6.068, 6.996, 16.444], [7.948, 2.631, 15.15], [0.704, 6.03, 20.166], [0.799, 8.57, 20.097], [0.747, 4.326, 23.874], [7.269, 5.249, 16.438], [4.248, 4.327, 23.874], [0.748, 9.576, 23.874], [9.5, 1.917, 21.864], [4.199, 8.527, 19.634], [4.385, 5.573, 16.498], [7.748, 9.575, 23.873], [9.484, 7.519, 14.834], [4.375, 4.937, 18.432], [6.013, 7.585, 19.832], [4.249, 9.575, 23.874], [2.481, 7.375, 19.755], [5.999, 9.893, 22.054], [5.996, 1.92, 21.865], [9.499, 9.892, 22.053], [2.485, 5.827, 18.332], [4.354, 8.163, 15.969], [0.549, 4.896, 18.336], [2.497, 8.425, 23.445], [4.245, 7.135, 23.812], [9.955, 0.996, 14.733], [9.499, 3.176, 23.447], [2.427, 0.582, 18.211], [4.249, 5.76, 22.344], [7.75, 4.326, 23.875], [7.751, 7.134, 23.814], [4.25, 1.886, 23.821], [9.464, 7.454, 19.777], [2.498, 4.644, 22.056], [0.831, 8.176, 15.318], [6.101, 0.664, 14.883], [9.499, 4.64, 22.052], [5.999, 3.175, 23.448], [9.499, 8.424, 23.445], [7.708, 0.816, 20.099], [0.748, 7.134, 23.818], [4.25, 0.513, 22.349], [2.492, 7.171, 21.86], [4.251, 6.02, 20.216], [0.749, 1.885, 23.82], [4.323, 0.846, 20.244], [7.751, 4.831, 18.387], [0.734, 9.909, 18.587], [2.5, 1.923, 21.866], [5.96, 0.921, 17.907], [9.514, 2.16, 19.622], [2.498, 3.177, 23.449], [0.699, 0.73, 20.231], [1.498, 2.454, 16.018], [2.532, 1.851, 19.755], [6.0, 4.643, 22.056], [5.999, 7.168, 21.862], [5.985, 2.046, 19.615], [7.748, 8.599, 19.988], [6.035, 6.162, 18.403], [9.635, 8.737, 18.131], [7.75, 0.51, 22.347], [0.748, 5.762, 22.344], [3.915, 3.225, 19.365], [0.812, 5.172, 16.396], [7.748, 1.884, 23.816], [0.75, 0.512, 22.348], [0.907, 3.183, 19.449], [7.751, 5.759, 22.345], [9.502, 7.168, 21.862], [5.998, 8.425, 23.444], [2.5, 9.896, 22.057], [5.984, 3.565, 18.081], [6.174, 8.553, 17.866], [4.738, 1.809, 12.474], [7.818, 10.007, 18.274], [2.889, 0.36, 15.068], [0.934, 10.029, 14.076], [9.692, 0.847, 18.113], [6.016, 2.605, 15.915], [8.209, 4.65, 12.328], [9.886, 5.83, 13.855], [4.186, 9.694, 17.651], [10.001, 2.981, 15.617], [9.423, 3.551, 17.867], [8.013, 0.317, 13.712], [1.856, 2.04, 13.441], [7.675, 7.878, 15.561], [2.18, 8.434, 17.902], [7.777, 3.274, 19.79], [2.461, 6.858, 16.262], [9.411, 6.091, 18.279], [4.565, 10.453, 13.47]]}, "structure_after_r2SCAN": {"cell_angstrom": [10.5, 10.5, 29.0], "elements": "Si O Si O O O O O O Si O O O O Si Si O Si O Si O O O O Si O Si Si O O Si O O Si Si Si O O O Si O Si O O O Si Si Si Si O O O O O O O O O O O Si Si O O Si O O Si O O O O Hf O O O O O O O O O O O Hf Hf Hf O Hf O O O O O Hf Hf O O Hf O Hf O O O Hf O O O O Hf Hf O O Hf O O O O Hf Hf O O Hf Hf O O Hf O O Hf O O O Hf Hf O O O Hf O Hf O Hf O O O O Dy O Dy O Ce O O Dy Ce O Dy O O O O Dy O Dy", "tags": "111010101100101011100001100001100000100110101101111001101110001000011100111121222112111212221112212122221211222122212111211211122111122112212222111111111111111111111", "positions_angstrom": [[5.775, 8.21, 11.53], [2.444, 9.886, 12.213], [2.802, 8.568, 11.389], [9.895, 1.526, 6.054], [5.57, 4.485, 12.037], [2.95, 8.216, 5.332], [4.2, 8.027, 12.054], [3.954, 6.67, 8.756], [3.695, 3.088, 15.061], [2.431, 2.149, 14.759], [7.539, 0.433, 5.285], [5.524, 9.154, 5.256], [1.631, 7.457, 11.55], [8.316, 4.594, 7.697], [8.444, 1.482, 10.411], [4.426, 3.384, 8.579], [2.976, 4.018, 11.957], [7.289, 4.174, 8.89], [1.625, 2.33, 10.548], [0.412, 2.685, 6.597], [1.203, 8.597, 7.243], [1.874, 0.763, 8.221], [1.94, 2.366, 6.18], [7.165, 5.36, 9.99], [9.685, 5.237, 12.352], [10.326, 4.081, 6.032], [7.068, 9.426, 5.727], [8.041, 10.284, 8.326], [0.317, 2.795, 8.225], [5.644, 8.343, 9.898], [1.611, 3.15, 11.955], [9.375, 7.399, 7.277], [2.1, 6.208, 6.826], [9.219, 7.242, 5.66], [4.06, 9.236, 5.986], [2.875, 1.327, 7.031], [0.241, 3.97, 12.314], [3.12, 4.274, 8.251], [8.546, 5.795, 5.334], [6.863, 5.343, 11.571], [6.61, 6.901, 11.995], [1.636, 7.568, 6.053], [9.374, 9.011, 13.177], [5.764, 4.244, 8.226], [7.802, 2.865, 9.742], [4.464, 3.324, 11.706], [8.265, 1.59, 6.162], [4.303, 8.226, 8.976], [0.647, 6.894, 10.378], [4.546, 2.953, 10.127], [7.697, 0.074, 9.864], [0.289, 7.352, 5.127], [3.415, 0.221, 5.987], [9.939, 6.067, 10.998], [3.083, 8.886, 9.832], [9.588, 9.929, 7.991], [7.95, 6.723, 19.381], [6.25, 9.514, 12.333], [8.344, 1.499, 11.981], [7.849, 1.303, 7.741], [10.303, 8.498, 8.04], [2.657, 5.803, 8.3], [1.474, 5.947, 9.38], [7.112, 9.356, 7.359], [8.732, 4.411, 6.153], [4.313, 8.902, 7.537], [8.168, 8.371, 5.125], [0.862, 1.68, 9.249], [10.01, 1.143, 9.961], [0.02, 8.144, 9.587], [4.19, 2.051, 7.677], [7.878, 3.098, 5.661], [6.154, 7.797, 15.718], [7.799, 2.684, 14.797], [0.797, 6.746, 19.368], [0.896, 9.294, 19.298], [0.856, 5.059, 23.079], [7.691, 6.39, 15.604], [4.358, 5.059, 23.079], [0.857, 10.308, 23.08], [9.609, 2.65, 21.07], [4.257, 9.262, 18.919], [4.568, 6.29, 15.729], [7.858, 10.307, 23.079], [9.389, 7.732, 14.74], [4.536, 5.625, 17.624], [6.048, 8.302, 19.047], [4.359, 10.308, 23.079], [2.585, 8.09, 18.969], [6.108, 10.625, 21.26], [6.106, 2.652, 21.07], [9.609, 10.624, 21.259], [2.655, 6.509, 17.612], [4.454, 8.841, 15.033], [0.705, 5.552, 17.562], [2.607, 9.157, 22.65], [4.354, 7.867, 23.017], [9.789, 0.953, 14.55], [9.609, 3.908, 22.652], [2.573, 1.227, 17.554], [4.358, 6.492, 21.549], [7.86, 5.058, 23.08], [7.86, 7.866, 23.02], [4.359, 2.618, 23.026], [9.579, 8.159, 18.962], [2.608, 5.377, 21.261], [0.743, 8.513, 14.91], [5.872, 0.77, 14.73], [9.609, 5.372, 21.257], [6.108, 3.907, 22.653], [9.609, 9.157, 22.651], [7.826, 1.534, 19.287], [0.858, 7.866, 23.024], [4.36, 1.246, 21.554], [2.602, 7.903, 21.066], [4.425, 6.728, 19.416], [0.859, 2.617, 23.025], [4.436, 1.602, 19.495], [7.894, 5.575, 17.609], [0.838, 10.608, 17.79], [2.61, 2.655, 21.071], [5.973, 1.622, 17.224], [9.572, 2.869, 18.884], [2.608, 3.909, 22.654], [0.765, 1.44, 19.424], [1.296, 2.71, 15.748], [2.643, 2.576, 18.995], [6.109, 5.375, 21.261], [6.109, 7.901, 21.068], [6.083, 2.799, 18.864], [7.826, 9.28, 19.135], [6.187, 6.863, 17.61], [9.727, 9.467, 17.338], [7.859, 1.242, 21.552], [0.858, 6.494, 21.55], [4.071, 3.907, 18.517], [1.172, 5.716, 15.709], [7.858, 2.616, 23.022], [0.86, 1.245, 21.553], [1.014, 3.874, 18.699], [7.86, 6.492, 21.55], [9.611, 7.9, 21.068], [6.108, 9.158, 22.649], [2.609, 10.629, 21.262], [6.18, 4.295, 17.161], [6.11, 9.272, 17.151], [4.697, 2.052, 12.636], [7.86, 10.666, 17.434], [2.766, 0.566, 14.875], [0.678, 10.159, 13.538], [9.725, 1.611, 17.302], [5.793, 2.845, 15.211], [8.15, 4.718, 12.326], [9.847, 6.102, 13.665], [4.213, 10.406, 16.838], [9.824, 2.968, 15.216], [9.5, 4.258, 17.15], [7.841, 0.165, 13.595], [1.696, 2.129, 13.241], [7.735, 8.986, 15.157], [2.297, 9.096, 17.129], [7.851, 4.028, 19.036], [2.554, 7.39, 15.532], [9.601, 6.842, 17.371], [4.41, 10.405, 13.351]]}, "notes_on_the_results": {"known_limit": "Where our DFT code holds a lanthanide's 4f shell in the core, it uses pslibrary's PAW files with an added f projector. That projector was set by agreement with VASP, so a repeat in VASP isn't wholly independent. "}, "run_times": ["melt and quench of 2 cells with the learned potential PET-MAD, 64 runs (165 atoms): 2,135 to 6,013 s each on 4 vCPUs (AMD EPYC, Intel Xeon).", "r²SCAN relaxation in our DFT code, 128 runs (165 atoms): 300 to 4,334 s each on 16 vCPUs (AMD EPYC, Intel Xeon).", "HSE06 single point in our DFT code, 4 runs (165 atoms): 596 to 1,143 s each on 16 vCPUs (AMD EPYC, Intel Xeon)."]}